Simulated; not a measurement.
{"material": "amorphous SiO₂/largely crystalline HfO₂ with an oxide layer of W, at 3.6×10¹⁴ cations/cm²", "family": "thinner and thicker dipole layers between amorphous silica and largely crystalline hafnia", "design": {"dopant": "W", "codopant": null, "share": 50, "cations": 4}, "added_cations_1e14_per_cm2": {"W": 3.63}, "method": "Learned potentials made this structure. NEP89 quenched the two films, and PET-MAD relaxed them, and then, with every mass set to 25 u, melted the middle of the stack at 5000 K, held it at 3200 K for 4.5 ps, cooled it to 1400 K in 9 ps and then to 100 K, and relaxed it. r²SCAN at 500 eV (PAW, Γ point, dipole correction) then relaxed it for up to 12 steps, towards 0.12 eV/Å. Atoms tagged 0 stayed where the potentials put them, and those tagged 2 moved as one body. The undoped stacks' and crystalline oxides' values were calculated beforehand in the DFT code, with the same PAW files. A threshold shift is the vacuum step of a blank, which is the same stack with a layer of HfO₂, less this stack's. The blank's layer has as many cations as this one. What HSE06 adds to the blank is taken from a blank with eight. No cell was tested for whether bonds still join the silica to the hafnia.", "check_against_measurements": "At this dose the method failed its check. With La, Al and Y, mean shifts from the blank were 0.165 V off, where predicting no shift gives 0.166, though the three came out in the measured order. From the stack with no layer, which wasn't the check's zero, they were 0.05 V off. The measured values were interpolated or scaled from other doses, and the other elements and quantities are unchecked at this one. No measured shift was compared for W.", "limits": "There is no silicon channel, gate metal or fixed charge, and the layer was put at the interface by hand. The potentials have no explicit long-range electrostatics. PET-MAD's energies favour large dipoles more than r²SCAN's do, so it probably exaggerates differences between layers. The slab's free faces can set its gap. The melt's height is fixed by an assumed volume for each oxide, which the added thickness mostly repeats.", "note": "This is one small glass. Its step scatters from glass to glass by 0.6 to 1.2 V, depending on the layer, so only the mean of many is a prediction. A state's shares are as the DFT code divides it among the atoms, and another division would give other shares.", "zero_of_the_shifts": "The blank only adds HfO₂ to HfO₂, which should shift nothing, yet its vacuum step lies 0.21 ± 0.05 V from that of the stack with no layer, for an unknown cause. So the zero of these shifts is unsure by about that much, and those from the blank were mostly more negative than the measured ones. This layer's mean shift is negative from the blank and positive from the stack with no layer, so the calculation doesn't show which way it moves a threshold.", "threshold_shift_of_all_cells_V": {"mean": -0.189, "standard_error": 0.075, "cells": 126, "mean_from_the_stack_with_no_layer": 0.023}, "r2SCAN": {"vacuum_step_hafnia_less_silica_eV": -0.538, "slab_gap_eV": 3.04, "highest_filled_state_shares": {"O": 0.95, "Si": 0.0, "Hf": 0.05, "W": 0.0}, "lowest_empty_state_shares": {"O": 0.36, "Si": 0.0, "Hf": 0.08, "W": 0.56}, "threshold_shift_V": -0.581, "largest_force_left_eV_per_angstrom": 0.092, "dopants": {"W": {"effective_coordination_number": 4.22, "oxygen_bond_angstrom": 1.806, "share_of_its_oxygens_on_Si": 0.12, "share_of_its_oxygens_on_Hf": 0.71}}, "Si_O_Si_bridges": 46, "oxygens_on_one_Si": 4, "O_O_bonds": 0}, "HSE06_on_that_structure": {"vacuum_step_hafnia_less_silica_eV": -0.609, "slab_gap_eV": 4.155}, "structure_from_the_learned_potentials": {"cell_angstrom": [10.5, 10.5, 29.0], "elements": "O O O O Si O O Si O O O Si O O Si O O Si O O O O O O O O O O Si O Si O Si O O Si O Si O O O O Si O Si O O Si O O Si Si Si O O Si O O O O O Si Si O Si Si O Si Si Si O O O O O O O O O O O Hf Hf O Hf Hf O O O O O O O O O O O O O Hf O Hf O Hf O O O Hf O O O O Hf O O O O O Hf O Hf O Hf Hf Hf Hf Hf Hf Hf Hf O O O Hf Hf O O Hf O O O Hf O Hf W W O O O O W O O O W O O O O O", "tags": "1011110101001111001100110100100110001000100101010101011100000001010010011121111122212121112221212222221212111222111122121121111121221222222211121111111111111111", "positions_angstrom": [[1.801, 1.902, 10.174], [8.316, 8.392, 5.565], [6.256, 5.178, 11.426], [1.128, 0.035, 12.5], [3.244, 2.295, 10.965], [8.514, 4.444, 12.245], [6.318, 6.711, 5.386], [4.75, 1.826, 13.47], [1.421, 1.264, 5.64], [6.583, 0.416, 10.298], [6.534, 1.057, 6.065], [5.37, 5.598, 6.078], [4.458, 9.345, 10.478], [3.691, 3.851, 11.398], [8.45, 8.614, 11.617], [0.149, 2.93, 12.378], [9.181, 1.003, 5.706], [1.27, 0.757, 8.937], [7.809, 9.915, 12.361], [8.489, 1.806, 11.528], [0.269, 9.429, 5.841], [5.67, 9.144, 5.873], [7.809, 7.233, 12.209], [3.236, 7.419, 9.22], [2.613, 5.385, 7.681], [4.533, 5.066, 9.492], [7.86, 4.992, 8.242], [8.038, 2.604, 7.423], [4.662, 5.159, 11.082], [3.978, 0.631, 5.841], [2.709, 4.539, 6.297], [8.783, 6.026, 10.26], [3.571, 7.982, 10.71], [3.137, 3.019, 6.594], [5.168, 0.045, 8.138], [8.206, 8.943, 8.465], [0.912, 9.988, 9.878], [0.126, 0.5, 6.224], [1.202, 4.577, 5.705], [2.591, 0.856, 8.01], [3.43, 1.599, 12.451], [9.595, 8.329, 7.887], [6.825, 8.054, 6.148], [4.162, 6.68, 11.524], [2.78, 1.459, 6.509], [4.344, 1.583, 10.028], [8.992, 4.563, 5.903], [7.792, 5.738, 11.554], [10.44, 6.802, 5.912], [6.104, 1.582, 12.572], [10.389, 5.257, 6.385], [0.941, 9.352, 11.378], [3.793, 6.082, 8.522], [10.071, 8.608, 11.769], [9.596, 3.616, 9.972], [7.219, 0.808, 11.728], [3.939, 5.173, 5.409], [8.042, 10.459, 7.9], [7.034, 8.044, 7.776], [0.086, 0.824, 7.836], [4.993, 6.322, 7.479], [9.786, 8.22, 6.271], [7.77, 4.099, 6.893], [8.146, 8.791, 10.043], [9.235, 4.966, 9.112], [5.092, 0.183, 9.733], [6.305, 4.276, 6.234], [5.329, 0.082, 6.515], [9.265, 3.219, 11.509], [7.97, 1.132, 6.788], [10.423, 5.112, 8.02], [2.21, 8.379, 11.486], [5.427, 2.133, 17.332], [9.906, 0.058, 20.056], [5.706, 7.044, 23.559], [9.806, 7.132, 19.91], [3.009, 3.648, 16.668], [6.381, 9.725, 18.05], [4.533, 0.012, 19.942], [4.603, 7.776, 17.677], [8.468, 1.792, 21.797], [1.748, 8.789, 23.186], [4.334, 0.04, 22.086], [4.558, 5.858, 15.242], [9.582, 3.542, 22.086], [5.914, 5.486, 19.462], [5.746, 5.287, 21.603], [9.41, 4.239, 17.081], [6.89, 7.377, 19.192], [4.447, 6.947, 20.038], [8.147, 7.038, 23.612], [2.896, 0.04, 23.61], [3.219, 5.29, 21.798], [4.87, 0.774, 14.668], [0.455, 7.042, 23.558], [3.782, 10.326, 16.995], [5.706, 3.54, 23.561], [0.498, 8.788, 21.601], [2.896, 3.54, 23.614], [1.747, 5.29, 23.186], [8.147, 0.039, 23.61], [7.0, 8.789, 23.187], [1.789, 8.201, 18.209], [1.748, 1.788, 23.186], [9.827, 3.473, 19.861], [0.496, 5.29, 21.6], [9.528, 9.257, 17.825], [9.9, 5.309, 18.934], [4.632, 3.616, 19.92], [3.219, 1.791, 21.797], [8.47, 8.789, 21.797], [8.467, 5.291, 21.796], [5.365, 1.778, 19.376], [7.809, 9.496, 15.902], [7.259, 1.873, 19.286], [1.442, 0.098, 18.5], [8.147, 3.541, 23.613], [5.746, 1.782, 21.604], [2.906, 4.239, 18.497], [0.496, 1.781, 21.602], [4.83, 3.904, 16.028], [7.002, 4.088, 16.147], [6.999, 1.788, 23.188], [5.312, 8.67, 19.466], [0.256, 8.855, 19.426], [0.398, 1.782, 19.444], [9.353, 0.234, 16.322], [5.965, 0.215, 16.21], [4.333, 3.541, 22.09], [7.944, 2.83, 17.702], [2.896, 7.04, 23.611], [5.747, 8.788, 21.603], [1.292, 5.333, 18.555], [9.584, 0.041, 22.085], [6.999, 5.29, 23.188], [3.219, 8.79, 21.796], [0.456, 3.542, 23.556], [4.334, 7.042, 22.087], [5.706, 0.041, 23.559], [0.455, 0.04, 23.558], [0.898, 10.137, 15.906], [7.801, 8.216, 17.514], [4.806, 5.059, 17.874], [9.584, 7.041, 22.084], [4.455, 7.516, 15.937], [2.157, 9.623, 17.09], [9.714, 1.066, 14.403], [4.771, 3.285, 14.137], [9.71, 1.658, 17.722], [2.766, 8.129, 15.76], [0.642, 1.521, 13.473], [8.95, 5.716, 14.605], [6.922, 6.805, 16.308], [2.161, 2.584, 19.215], [8.266, 5.491, 16.14], [7.594, 4.664, 18.837], [1.778, 2.06, 14.601], [9.19, 6.65, 17.38], [7.644, 1.423, 16.226], [5.414, 8.796, 15.206]]}, "structure_after_r2SCAN": {"cell_angstrom": [10.5, 10.5, 29.0], "elements": "O O O O Si O O Si O O O Si O O Si O O Si O O O O O O O O O O Si O Si O Si O O Si O Si O O O O Si O Si O O Si O O Si Si Si O O Si O O O O O Si Si O Si Si O Si Si Si O O O O O O O O O O O Hf Hf O Hf Hf O O O O O O O O O O O O O Hf O Hf O Hf O O O Hf O O O O Hf O O O O O Hf O Hf O Hf Hf Hf Hf Hf Hf Hf Hf O O O Hf Hf O O Hf O O O Hf O Hf W W O O O O W O O O W O O O O O", "tags": "1011110101001111001100110100100110001000100101010101011100000001010010011121111122212121112221212222221212111222111122121121111121221222222211121111111111111111", "positions_angstrom": [[1.749, 1.923, 10.138], [8.316, 8.392, 5.565], [6.22, 5.176, 11.402], [0.917, 0.002, 12.515], [3.185, 2.276, 10.958], [8.479, 4.464, 12.232], [6.318, 6.711, 5.386], [4.572, 1.673, 13.485], [1.421, 1.264, 5.64], [6.527, 0.412, 10.332], [6.534, 1.057, 6.065], [5.37, 5.598, 6.078], [4.416, 9.341, 10.47], [3.664, 3.824, 11.405], [8.413, 8.602, 11.601], [0.024, 2.865, 12.447], [9.181, 1.003, 5.706], [1.27, 0.757, 8.937], [7.805, 9.909, 12.361], [8.357, 1.838, 11.551], [0.269, 9.429, 5.841], [5.67, 9.144, 5.873], [7.752, 7.234, 12.188], [3.223, 7.414, 9.218], [2.613, 5.385, 7.681], [4.494, 5.044, 9.49], [7.86, 4.992, 8.242], [8.038, 2.604, 7.423], [4.622, 5.14, 11.081], [3.978, 0.631, 5.841], [2.709, 4.539, 6.297], [8.762, 6.033, 10.247], [3.536, 7.979, 10.714], [3.137, 3.019, 6.594], [5.168, 0.045, 8.138], [8.206, 8.943, 8.465], [0.917, 9.986, 9.879], [0.126, 0.5, 6.224], [1.202, 4.577, 5.705], [2.591, 0.856, 8.01], [3.314, 1.521, 12.4], [9.595, 8.329, 7.887], [6.825, 8.054, 6.148], [4.113, 6.661, 11.514], [2.78, 1.459, 6.509], [4.29, 1.574, 10.014], [8.992, 4.563, 5.903], [7.755, 5.742, 11.537], [10.44, 6.802, 5.912], [5.994, 1.472, 12.664], [10.389, 5.257, 6.385], [0.887, 9.33, 11.372], [3.793, 6.082, 8.522], [10.035, 8.527, 11.7], [9.569, 3.613, 9.99], [7.133, 0.79, 11.778], [3.939, 5.173, 5.409], [8.042, 10.459, 7.9], [7.034, 8.044, 7.776], [0.086, 0.824, 7.836], [4.993, 6.322, 7.479], [9.786, 8.22, 6.271], [7.77, 4.099, 6.893], [8.101, 8.802, 10.034], [9.235, 4.966, 9.112], [5.053, 0.18, 9.735], [6.305, 4.276, 6.234], [5.329, 0.082, 6.515], [9.193, 3.213, 11.523], [7.97, 1.132, 6.788], [10.423, 5.112, 8.02], [2.181, 8.39, 11.499], [4.863, 1.874, 17.373], [9.36, -0.186, 20.106], [5.128, 6.798, 23.613], [9.241, 6.914, 19.969], [2.49, 3.45, 16.709], [5.822, 9.46, 18.083], [3.979, -0.233, 19.992], [4.033, 7.51, 17.722], [7.89, 1.546, 21.851], [1.17, 8.543, 23.239], [3.757, -0.206, 22.14], [4.027, 5.64, 15.313], [9.004, 3.296, 22.14], [5.389, 5.25, 19.537], [5.169, 5.041, 21.657], [8.926, 4.005, 17.172], [6.335, 7.145, 19.247], [3.891, 6.695, 20.084], [7.57, 6.792, 23.666], [2.318, -0.206, 23.664], [2.642, 5.044, 21.852], [4.562, 0.533, 14.6], [-0.123, 6.796, 23.611], [3.245, 10.111, 17.0], [5.128, 3.294, 23.615], [-0.08, 8.542, 21.654], [2.318, 3.294, 23.667], [1.17, 5.044, 23.239], [7.569, -0.207, 23.664], [6.422, 8.543, 23.241], [1.25, 7.975, 18.254], [1.171, 1.542, 23.24], [9.249, 3.213, 19.904], [-0.081, 5.044, 21.653], [8.994, 9.037, 17.872], [9.378, 5.082, 19.025], [4.074, 3.374, 19.97], [2.641, 1.545, 21.851], [7.892, 8.543, 21.85], [7.89, 5.045, 21.849], [4.806, 1.536, 19.431], [7.301, 9.281, 15.95], [6.7, 1.628, 19.339], [0.924, -0.126, 18.565], [7.569, 3.295, 23.667], [5.168, 1.536, 21.658], [2.375, 4.01, 18.548], [-0.082, 1.535, 21.655], [4.334, 3.69, 16.115], [6.509, 3.845, 16.259], [6.421, 1.542, 23.242], [4.755, 8.419, 19.513], [-0.285, 8.616, 19.48], [-0.139, 1.543, 19.512], [8.841, 0.022, 16.358], [5.464, -0.013, 16.264], [3.756, 3.295, 22.144], [7.459, 2.593, 17.804], [2.318, 6.794, 23.665], [5.169, 8.542, 21.657], [0.762, 5.106, 18.64], [9.007, -0.205, 22.138], [6.421, 5.044, 23.242], [2.641, 8.544, 21.85], [-0.122, 3.296, 23.609], [3.756, 6.796, 22.141], [5.128, -0.205, 23.613], [-0.123, -0.206, 23.611], [0.376, 9.93, 15.955], [7.273, 7.991, 17.563], [4.31, 4.8, 17.943], [9.007, 6.795, 22.138], [3.866, 7.304, 15.98], [1.621, 9.407, 17.147], [9.383, 0.988, 14.477], [4.511, 3.091, 14.219], [9.205, 1.411, 17.781], [2.183, 7.92, 15.78], [0.335, 1.406, 13.553], [8.432, 5.454, 14.687], [6.441, 6.563, 16.368], [1.618, 2.362, 19.255], [7.765, 5.243, 16.236], [7.075, 4.457, 18.888], [1.534, 1.837, 14.653], [8.678, 6.421, 17.467], [7.144, 1.205, 16.305], [4.887, 8.55, 15.279]]}, "run_times": ["melt and quench of 2 cells with the learned potential PET-MAD, 64 runs (160 atoms): 2,167 to 4,503 s each on 4 vCPUs (AMD EPYC, Intel Xeon).", "r²SCAN relaxation, 128 runs (160 atoms): 120 to 863 s each on 16 vCPUs (AMD EPYC, Intel Xeon).", "HSE06 single point, 4 runs (160 atoms): 440 to 1,287 s each on 16 vCPUs (AMD EPYC, Intel Xeon)."]}